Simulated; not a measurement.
{"formula": "CaTi2O4", "space_group": "I4_1/a", "property": "Bader charges", "method": {"name": "r²SCAN+U (U = 1.4 eV on Ti), with Bader's analysis of the density", "program": "our DFT code", "known_error": "In our tests on over 100 crystals, our DFT code's and VASP's mean charges of an element differed by 0.01 e in the median, and by about 0.3 e at most, in perchlorates, where our DFT code's match a calculation with all the electrons."}, "notes": ["A Bader charge is not an oxidation state: in a salt it's usually smaller, and in an alloy it also counts how the atoms share the space.", "Our own script averages the atoms' charges, and gives any maximum of the density on a bond between two like atoms of a non-metal or metalloid to those atoms.", "The remaining notes are on the crystal's structure and ground state.", "r²SCAN+U can choose the wrong magnetic order, or give one to a crystal that really has none.", "A U can give moments to a compound with one d electron that really has none, as it does the metal SrVO₃, and VO₂, whose ions really pair.", "With a U, an order of the d orbitals can distort a crystal far more than it really does."], "structure": {"origin_choice": 2, "cell": {"a": 6.241, "c": 9.089}, "sites": [["Ca", "4a", 0, 0.25, 0.125], ["Ti", "8d", 0, 0, 0.5], ["O", "16f", 0.0133, 0.0343, 0.7319]], "relaxed_in": "r²SCAN+U (U = 1.4 eV on Ti)", "starting_structure": "a calculated one from the Open Quantum Materials Database"}, "values": {"mean_charges_e": {"Ca": 1.57, "Ti": 2.04, "O": -1.41}, "mean_basin_volumes_Å3": {"Ca": 13.2, "Ti": 8.5, "O": 14.6}}, "ground_state": {"method": "r²SCAN+U", "program": "our DFT code", "energy_above_hull_meV_per_atom": 72, "magnetic_order": "antiferromagnetic"}, "notes_on_the_results": {"notes": ["The remaining notes are on the crystal's structure and ground state.", "The crystal's relaxation began in space group Fd-3m with 14 atoms in the primitive cell, and didn't keep that symmetry.", "The crystal lies 72 meV per atom above another structure of this formula, a measured one (COD 1008153) in space group Cmcm."]}, "run_times": {"this_property": ["Our DFT code, r²SCAN+U single point with Bader charges (28 atoms, 100 k-points, spin-polarised): 29 s on 16 vCPUs (AMD EPYC)."]}}